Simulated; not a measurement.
{"formula": "MgVSi2O6", "space_group": "C2/c", "property": "phonon spectrum", "method": {"name": "harmonic phonons by finite displacements in r²SCAN+U", "program": "The DFT code for the forces and phonopy 4.13 for the interpolation, with our own scripts for the force constants and sums", "known_error": "In our tests of r²SCAN on magnetic insulators, mostly with a U, the highest optical frequency at Γ, without any longitudinal shift, was typically 1% from the measured one and at worst 35% (17 crystals), and the entropy, which lacks the spins' part, up to 22% too low (4)."}, "notes": ["The force constants are from frozen waves at 6 distinct wavevectors, on a superlattice that is at least 10 Å across.", "The LO–TO splitting is from Born charges and ε∞ found by perturbation theory with PBEsol+U, on the crystal as relaxed in PBEsol+U, with a U of 2.4 eV on V, so the longitudinal modes and the highest frequency are less sure than the rest.", "The optical frequencies at Γ are without the shift of the longitudinal modes.", "The sums over the modes are given whether or not the crystal survives to each temperature, and leave out anharmonicity, thermal expansion and the spins' part.", "An instability between the calculated wavevectors could be missed, as could a weak one to a uniform strain.", "The Debye temperature is that of a Debye spectrum with the same mean frequency, and can lie far from the usual one, which rests on the sound waves.", "The dispersion's lines are in the reciprocal axes of the conventional cell, and run from Γ up to the wave that doubles the primitive cell. A point with * is interpolated, which is least sure for the lowest branches, and can make a real mode imaginary. At ζ = 0 the longitudinal modes have their shift for that direction.", "Wavevectors q are in the reciprocal axes of the conventional cell.", "The remaining notes are on the crystal's structure and ground state.", "In our tests on oxides, the gap in r²SCAN with a U missed measured ones by 0.5 eV on average, and was about as often too wide as too narrow.", "r²SCAN+U can choose the wrong magnetic order, or give one to a crystal that really has none."], "structure": {"cell": {"a": 10.124, "b": 8.864, "c": 5.326, "beta": 111.87}, "sites": [["Mg", "4e", 0, 0.237, 0.25], ["V", "4e", 0, 0.5902, 0.25], ["Si", "8f", 0.2056, 0.0898, 0.697], ["O", "8f", 0.1184, 0.2431, 0.6509], ["O", "8f", 0.1226, 0.4018, 0.1743], ["O", "8f", 0.1524, 0.0297, 0.3779]], "relaxed_in": "r²SCAN+U (U = 1 eV on V)", "starting_structure": "a calculated one from the Alexandria database"}, "values": {"has_imaginary_modes": false, "highest_frequency_cm-1": 1154, "optical_frequencies_at_gamma_cm-1": [115, 137, 154, 154, 170, 193, 202, 206, 216, 249, 262, 264, 269, 269, 277, 296, 316, 318, 318, 324, 338, 341, 358, 365, 379, 389, 406, 415, 420, 456, 460, 465, 466, 483, 497, 500, 503, 529, 530, 550, 558, 621, 656, 726, 744, 893, 902, 936, 937, 947, 993, 1002, 1017, 1037, 1042, 1049, 1061], "highest_longitudinal_frequency_at_gamma_cm-1": 1139, "frequencies_at_zone_boundary_cm-1": {"q = (1, 0, 0)": [75, 101, 125, 139, 142, 166, 167, 187, 196, 200, 211, 216, 238, 251, 266, 270, 275, 286, 287, 291, 306, 313, 320, 339, 346, 375, 382, 384, 394, 405, 407, 450, 456, 460, 461, 465, 489, 502, 504, 517, 523, 528, 536, 554, 632, 654, 713, 757, 900, 917, 935, 938, 951, 1000, 1005, 1028, 1030, 1047, 1048, 1154], "q = (1/2, 1/2, 0)": [84, 95, 102, 122, 131, 140, 168, 180, 198, 211, 219, 224, 234, 238, 244, 268, 277, 283, 301, 306, 306, 315, 333, 343, 344, 359, 374, 377, 394, 407, 423, 444, 449, 455, 468, 474, 488, 500, 508, 510, 524, 533, 544, 560, 625, 658, 721, 751, 898, 908, 937, 937, 968, 984, 1015, 1021, 1037, 1040, 1060, 1142], "q = (1/2, 1/2, 1/2)": [101, 113, 122, 162, 174, 178, 192, 201, 205, 211, 214, 221, 238, 254, 271, 280, 285, 292, 294, 304, 311, 319, 321, 327, 344, 348, 356, 368, 383, 404, 417, 420, 441, 444, 452, 465, 474, 496, 514, 516, 541, 554, 559, 564, 661, 672, 696, 699, 911, 916, 933, 938, 989, 999, 1017, 1019, 1047, 1048, 1066, 1085], "q = (1, 0, 1/2)": [110, 110, 162, 162, 176, 176, 199, 199, 208, 208, 219, 219, 249, 249, 277, 277, 288, 288, 302, 302, 306, 306, 326, 326, 348, 348, 354, 354, 398, 398, 423, 423, 444, 444, 467, 467, 474, 474, 514, 514, 553, 553, 558, 558, 651, 651, 703, 703, 916, 916, 926, 926, 996, 996, 1024, 1024, 1048, 1048, 1082, 1082], "q = (0, 0, 1/2)": [111, 111, 135, 135, 152, 152, 184, 184, 212, 212, 230, 230, 238, 238, 271, 271, 283, 283, 306, 306, 322, 322, 328, 328, 343, 343, 363, 363, 378, 378, 426, 426, 450, 450, 457, 457, 479, 479, 521, 521, 537, 537, 578, 578, 670, 670, 696, 696, 920, 920, 934, 934, 988, 988, 1022, 1022, 1052, 1052, 1062, 1062]}, "dispersion_cm-1": {"(ζ, 0, 0)": {"ζ = 0": [0, 0, 0, 115, 137, 154, 155, 170, 193, 202, 206, 217, 249, 262, 266, 269, 269, 280, 296, 318, 318, 324, 338, 341, 347, 360, 365, 379, 389, 415, 420, 433, 456, 460, 465, 466, 483, 497, 503, 503, 529, 533, 550, 558, 635, 656, 726, 743, 893, 902, 936, 938, 993, 993, 1002, 1017, 1037, 1042, 1061, 1125], "ζ = 1/2*": [71, 72, 115, 139, 140, 151, 155, 179, 181, 201, 206, 212, 247, 250, 262, 269, 273, 274, 297, 300, 305, 310, 342, 345, 353, 369, 374, 381, 397, 404, 427, 438, 447, 460, 462, 475, 487, 489, 510, 513, 519, 525, 550, 556, 633, 657, 718, 752, 898, 907, 937, 937, 967, 1001, 1003, 1018, 1036, 1044, 1058, 1141], "ζ = 1": [75, 101, 125, 139, 142, 166, 167, 187, 196, 200, 211, 216, 238, 251, 266, 270, 275, 286, 287, 291, 306, 313, 320, 339, 346, 375, 382, 384, 394, 405, 407, 450, 456, 460, 461, 465, 489, 502, 504, 517, 523, 528, 536, 554, 632, 654, 713, 757, 900, 917, 935, 938, 951, 1000, 1005, 1028, 1030, 1047, 1048, 1154]}, "(0, ζ, 0)": {"ζ = 0": [0, 0, 0, 115, 137, 153, 154, 170, 193, 206, 212, 216, 249, 262, 264, 269, 277, 287, 296, 316, 318, 318, 330, 341, 341, 358, 365, 379, 389, 406, 420, 422, 456, 460, 465, 466, 497, 500, 503, 529, 530, 542, 550, 558, 621, 656, 726, 744, 893, 919, 936, 937, 947, 993, 1017, 1021, 1037, 1042, 1049, 1139], "ζ = 1/2*": [79, 86, 113, 129, 132, 134, 173, 179, 181, 209, 211, 224, 228, 237, 253, 275, 282, 290, 297, 307, 318, 324, 327, 337, 345, 366, 372, 374, 388, 404, 415, 441, 453, 460, 464, 472, 487, 498, 511, 523, 526, 540, 540, 551, 626, 657, 721, 751, 897, 918, 935, 937, 948, 998, 1012, 1026, 1034, 1044, 1048, 1145], "ζ = 1": [75, 101, 125, 139, 142, 166, 167, 187, 196, 200, 211, 216, 238, 251, 266, 270, 275, 286, 287, 291, 306, 313, 320, 339, 346, 375, 382, 384, 394, 405, 407, 450, 456, 460, 461, 465, 489, 502, 504, 517, 523, 528, 536, 554, 632, 654, 713, 757, 900, 917, 935, 938, 951, 1000, 1005, 1028, 1030, 1047, 1048, 1154]}, "(0, 0, ζ)": {"ζ = 0": [0, 0, 0, 115, 137, 154, 154, 170, 193, 202, 206, 216, 249, 262, 265, 269, 269, 277, 296, 316, 318, 318, 324, 338, 341, 358, 365, 379, 389, 407, 415, 420, 460, 460, 465, 466, 483, 497, 503, 529, 530, 550, 558, 580, 650, 656, 726, 743, 893, 902, 936, 947, 993, 1002, 1010, 1017, 1037, 1042, 1061, 1079], "ζ = 1/4*": [67, 69, 130, 131, 153, 163, 180, 191, 192, 208, 209, 214, 232, 243, 246, 263, 277, 278, 298, 303, 311, 317, 333, 337, 346, 365, 369, 385, 388, 394, 420, 426, 443, 445, 463, 466, 484, 493, 517, 526, 538, 540, 546, 591, 641, 669, 709, 733, 905, 910, 930, 959, 975, 1002, 1015, 1018, 1046, 1046, 1059, 1075], "ζ = 1/2": [111, 111, 135, 135, 152, 152, 184, 184, 212, 212, 230, 230, 238, 238, 271, 271, 283, 283, 306, 306, 322, 322, 328, 328, 343, 343, 363, 363, 378, 378, 426, 426, 450, 450, 457, 457, 479, 479, 521, 521, 537, 537, 578, 578, 670, 670, 696, 696, 920, 920, 934, 934, 988, 988, 1022, 1022, 1052, 1052, 1062, 1062]}}, "density_of_states": {"bin_width_cm-1": 100, "percent_of_modes": [2, 13, 18, 17, 14, 10, 4, 3, 0, 9, 10, 1]}, "mean_frequency_cm-1": 488, "mean_frequency_by_element_cm-1": {"Mg": 311, "V": 267, "Si": 592, "O": 519}, "debye_temperature_of_the_mean_frequency_K": 935, "widest_gap_cm-1": 136, "branch_groups": [{"branches": 44, "range_cm-1": [0, 595], "kinetic_energy_percent": {"O": 58, "Si": 15, "V": 14, "Mg": 13}}, {"branches": 4, "range_cm-1": [614, 757], "kinetic_energy_percent": {"Si": 52, "O": 46}}, {"branches": 12, "range_cm-1": [893, 1154], "kinetic_energy_percent": {"O": 71, "Si": 29}}], "zero_point_energy_meV_per_atom": 90.7, "vibrational_free_energy_meV_per_atom": {"50 K": 91, "100 K": 90, "200 K": 84, "298 K": 73, "600 K": 6, "1000 K": -134}, "vibrational_entropy_J_per_K_mol_atoms": {"50 K": 0.5, "100 K": 2.5, "200 K": 8.4, "298 K": 14.1, "600 K": 27.6, "1000 K": 39.3}, "isochoric_heat_capacity_J_per_K_mol_atoms": {"50 K": 1.3, "100 K": 5.2, "200 K": 12.1, "298 K": 16.3, "600 K": 21.7, "1000 K": 23.6}, "isochoric_specific_heat_at_298_K_J_per_g_K": 0.716, "mean_on_site_force_constant_N_per_m": {"Mg": 164, "V": 249, "Si": 743, "O": 337}, "rms_displacement_along_one_axis_at_298_K_Å": {"Mg": 0.081, "V": 0.063, "Si": 0.063, "O": 0.081}, "rms_displacement_along_one_axis_at_0_K_Å": {"Mg": 0.052, "V": 0.039, "Si": 0.04, "O": 0.055}, "rms_displacement_by_axis_at_298_K_Å": {"Mg": {"a": 0.088, "b": 0.083, "c": 0.074}, "V": {"a": 0.064, "b": 0.063, "c": 0.063}, "Si": {"a": 0.061, "b": 0.067, "c": 0.061}, "O": {"a": 0.081, "b": 0.087, "c": 0.077}}}, "ground_state": {"method": "r²SCAN+U", "program": "dft", "energy_above_hull_meV_per_atom": 21, "magnetic_order": "antiferromagnetic"}, "notes_on_the_results": {"notes": ["The zone's boundary is listed only where a wave doubles the cell. The softest mode there has 62% of its kinetic energy on O, 24% on Si and 13% on Mg. O moves furthest.", "The forces are those of its calculated antiferromagnetic order at 0 K."]}, "run_times": {"this_property": ["r²SCAN+U single point, 139 runs (spin-polarised): from 23 s (20 atoms, 128 k-points) to 1.7 min (40 atoms, 64 k-points) on 16 vCPUs, summing to 1.9 h.", "PBEsol+U single point (20 atoms, 45 k-points, spin-polarised): 22 s on 4 vCPUs (AMD EPYC).", "PBEsol+U single point (20 atoms, 175 k-points, spin-polarised): 20 s on 16 vCPUs (AMD EPYC).", "PBEsol+U relaxation (20 atoms, 45 k-points, spin-polarised, 6 steps): 18 s on 16 vCPUs (AMD EPYC).", "PBEsol+U single point with band energies, 2 runs (20 atoms, 175 k-points, spin-polarised): 23 s (bands at 10 k-points) and 32 s (bands at 79 k-points) on 16 vCPUs (AMD EPYC).", "PBEsol+U DFPT permittivity and Born charges with their ground state (20 atoms, 75 k-points, further k-points of its own for the field's response, spin-polarised): 55 s on 16 vCPUs (AMD EPYC).", "phonopy, phonon spectrum and thermal properties from given force constants (20 atoms): 10 s on 4 vCPUs (AMD EPYC).", "phonopy, phonon density of states from given force constants (20 atoms): 6 s on 4 vCPUs (AMD EPYC).", "phonopy, phonon dispersion from given force constants (20 atoms): 1 s on 4 vCPUs (AMD EPYC).", "Together these used 31 vCPU-hours."]}}